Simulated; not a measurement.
{"material": "amorphous P₀.₈Ti₀.₂O₂.₄ on Si", "family": "amorphous insulators on silicon, germanium and other cubic channels", "design": {"channel": "Si", "host": "P", "guest": "Ti", "share": 0.2, "nitrogen": 0}, "what": "one periodic stack of amorphous P₀.₈Ti₀.₂O₂.₄ and Si(001), with two interfaces", "formula": "Ti7O100P28Si88", "method": "A stack is periodic, with two abrupt interfaces on Si(001), and has no native oxide, interlayer, hydrogen or fixed charge. The insulator has just enough extra anions to take the electrons of the faces' cut bonds. The insulator was melted and quenched between the faces by the learned potential PET-MAD, with every mass set to 25 u, under restraints that keep the channel whole, its back bonds free of anions, the anions apart and the film unpolarised. Then r²SCAN relaxed it for up to about eight steps at one k-point, with the channel's inner planes held, and lined up the two sides by the potentials at their atoms. The insulator's edges are medians over 6 cells of the glass alone, which PET-MAD quenched and r²SCAN relaxed. They are from PBE0 with 1/ε∞ of exact exchange, in one snapshot of PET-MAD's zero-point and 300 K vibrations. The channel's edges are HSE06's at r²SCAN's lattice, with the valence edge raised as spin–orbit coupling raises r²SCAN's. The code is our DFT code, but for the channel's lattice and spin–orbit shift and the glass's ε∞, which are VASP's.", "check_against_measurements": {"summary": "This method failed its check, against internal photoemission from one group on 12 channels and photoemission from seven groups on silicon. Between channels, a change in the insulator's conduction edge over the channel's valence edge was 0.68 eV off (root mean square), where 0.5 was allowed and predicting no change gives 0.70. A change of insulator was 0.69 eV off for electrons, against 0.64, and 0.87 for holes, against 0.92. Without silica, both were about twice as far off as predicting no change. Against internal photoemission, the conduction edges of insulators other than silica lay 0.5 eV too low on silicon, on average, and 0.5 eV too high on germanium. Barriers for holes were 0.7 eV too high on average, and Al₂O₃'s and HfO₂'s on silicon 0.9 to 2.3 eV too high. Nine of the alloy channels weren't compared, SiGe among them. The channel's gap, which the barrier for electrons subtracts, is unchecked, as are the density, the permittivity and the bonds.", "properties": {}}, "caveats": ["The potential feels no long-range field, and it sets where the ions near the interface end up, and so the interface's dipole. Melting eight pairs again in r²SCAN moved their mean barriers by up to 0.7 eV, and the standard errors leave that out.", "A stack has a gap if r²SCAN gives it over 0.3 eV at its one k-point. The others are averaged in, and the mean is unsound if they are the majority.", "By our own rule, a cell is partly crystallised if its cations' strongest Bragg peak is over half a perfect crystal's. Glassy ones have 0.15 to 0.4 of it, and some lie between.", "The hybrid's gaps of these glasses can miss those of real films by about 2 eV either way. Silica's is 9.9 eV against a measured 8.9 (Afanas'ev and Stesmans, 2000)."], "this_stack": {"electron_barrier_ev": null, "hole_barrier_ev": null, "r2scan_gap_at_one_k_point_ev": 0.243}, "mean_of_all_stacks": {"electron_barrier_ev": null, "hole_barrier_ev": null, "percent_with_a_gap": 0.0}, "partly_crystallised": false, "strongest_bragg_peak_of_the_cations": 0.275, "mean_atom_of_the_channel_faces": {"bonds_to_insulator_anions": 2.375, "bonds_to_insulator_cations": 0.0, "bonds_along_the_face": 0.0, "share_with_under_four_bonds": 0.0}, "largest_force_left_ev_angstrom": 0.368, "quench_ps": 14.1, "structure_from_learned_potential": {"lattice_angstrom": [[10.88, 0.0, 0.0], [0.0, 10.88, 0.0], [0.0, 0.0, 35.157]], "sites_fractional": [["Si", 0.9773, 0.1238, 0.3996], ["Si", 0.2264, 0.2497, 0.3842], ["Si", 0.035, 0.5472, 0.3862], ["Si", 0.2294, 0.7609, 0.3765], ["Si", 0.4416, 0.9544, 0.388], ["Si", 0.7343, 0.2571, 0.4025], ["Si", 0.5202, 0.5135, 0.3826], ["Si", 0.7219, 0.7402, 0.3906], ["Si", 0.1195, 0.3868, 0.3468], ["Si", 0.3636, 0.1199, 0.3505], ["Si", 0.0985, 0.8938, 0.3399], ["Si", 0.3688, 0.6236, 0.346], ["Si", 0.6327, 0.3608, 0.3499], ["Si", 0.9369, 0.0577, 0.3402], ["Si", 0.6073, 0.8692, 0.351], ["Si", 0.8701, 0.6337, 0.3516], ["Si", 0.0009, 0.2467, 0.3094], ["Si", 0.2492, 0.0013, 0.3074], ["Si", 0.9913, 0.7445, 0.3076], ["Si", 0.2492, 0.4982, 0.3077], ["Si", 0.4982, 0.2423, 0.3117], ["Si", 0.7463, 0.9916, 0.3125], ["Si", 0.4971, 0.7472, 0.3085], ["Si", 0.754, 0.4972, 0.3118], ["Si", 0.125, 0.125, 0.2708], ["Si", 0.375, 0.375, 0.2708], ["Si", 0.125, 0.625, 0.2708], ["Si", 0.375, 0.875, 0.2708], ["Si", 0.625, 0.125, 0.2708], ["Si", 0.875, 0.375, 0.2708], ["Si", 0.625, 0.625, 0.2708], ["Si", 0.875, 0.875, 0.2708], ["Si", 0.0, 0.0, 0.2321], ["Si", 0.25, 0.25, 0.2321], ["Si", 0.0, 0.5, 0.2321], ["Si", 0.25, 0.75, 0.2321], ["Si", 0.5, 0.0, 0.2321], ["Si", 0.75, 0.25, 0.2321], ["Si", 0.5, 0.5, 0.2321], ["Si", 0.75, 0.75, 0.2321], ["Si", 0.125, 0.375, 0.1934], ["Si", 0.375, 0.125, 0.1934], ["Si", 0.125, 0.875, 0.1934], ["Si", 0.375, 0.625, 0.1934], ["Si", 0.625, 0.375, 0.1934], ["Si", 0.875, 0.125, 0.1934], ["Si", 0.625, 0.875, 0.1934], ["Si", 0.875, 0.625, 0.1934], ["Si", 0.0, 0.25, 0.1547], ["Si", 0.25, 0.0, 0.1547], ["Si", 0.0, 0.75, 0.1547], ["Si", 0.25, 0.5, 0.1547], ["Si", 0.5, 0.25, 0.1547], ["Si", 0.75, 0.0, 0.1547], ["Si", 0.5, 0.75, 0.1547], ["Si", 0.75, 0.5, 0.1547], ["Si", 0.125, 0.125, 0.116], ["Si", 0.375, 0.375, 0.116], ["Si", 0.125, 0.625, 0.116], ["Si", 0.375, 0.875, 0.116], ["Si", 0.625, 0.125, 0.116], ["Si", 0.875, 0.375, 0.116], ["Si", 0.625, 0.625, 0.116], ["Si", 0.875, 0.875, 0.116], ["Si", 0.9983, 0.9996, 0.0765], ["Si", 0.2508, 0.2526, 0.0775], ["Si", 0.0027, 0.5035, 0.0764], ["Si", 0.2511, 0.7487, 0.0754], ["Si", 0.5014, 0.9974, 0.0772], ["Si", 0.749, 0.2482, 0.0766], ["Si", 0.5032, 0.5008, 0.0768], ["Si", 0.7498, 0.7468, 0.0769], ["Si", 0.1243, 0.373, 0.0376], ["Si", 0.3836, 0.1321, 0.0397], ["Si", 0.1275, 0.8782, 0.0369], ["Si", 0.3803, 0.6227, 0.0367], ["Si", 0.6325, 0.3808, 0.0376], ["Si", 0.8685, 0.1206, 0.037], ["Si", 0.6084, 0.8565, 0.0397], ["Si", 0.8877, 0.6362, 0.0373], ["Si", 0.996, 0.2488, 0.9983], ["Si", 0.224, 0.0469, 0.0039], ["Si", 0.9808, 0.8005, 0.9905], ["Si", 0.2767, 0.4672, 0.9999], ["Si", 0.4909, 0.2721, 0.9993], ["Si", 0.7476, 0.9684, 0.0043], ["Si", 0.4879, 0.7271, 0.9846], ["Si", 0.7946, 0.476, 0.002], ["O", 0.6853, 0.3672, 0.5129], ["O", 0.3861, 0.3692, 0.4851], ["O", 0.9901, 0.6904, 0.9566], ["O", 0.6686, 0.0186, 0.967], ["Ti", 0.9995, 0.733, 0.4947], ["P", 0.6482, 0.128, 0.9387], ["P", 0.6872, 0.6192, 0.9365], ["P", 0.0145, 0.4437, 0.4677], ["O", 0.576, 0.7265, 0.7859], ["O", 0.5685, 0.8719, 0.5148], ["O", 0.8943, 0.3636, 0.4788], ["P", 0.3015, 0.6096, 0.9327], ["O", 0.9609, 0.7977, 0.4487], ["O", 0.0669, 0.77, 0.8254], ["O", 0.3749, 0.6076, 0.7826], ["O", 0.1385, 0.6552, 0.3964], ["Ti", 0.2199, 0.9814, 0.5843], ["P", 0.3239, 0.0194, 0.7279], ["O", 0.2984, 0.3307, 0.4167], ["O", 0.2797, 0.0331, 0.9609], ["O", 0.4933, 0.2033, 0.8144], ["O", 0.426, 0.1054, 0.746], ["O", 0.4562, 0.728, 0.6681], ["O", 0.3861, 0.2205, 0.8774], ["O", 0.3809, 0.3662, 0.9858], ["Ti", 0.4785, 0.0179, 0.6107], ["O", 0.754, 0.5128, 0.9577], ["O", 0.9053, 0.2504, 0.881], ["O", 0.5989, 0.9486, 0.6411], ["O", 0.418, 0.9556, 0.8211], ["P", 0.0313, 0.942, 0.9177], ["O", 0.964, 0.0191, 0.4326], ["O", 0.8163, 0.896, 0.6389], ["O", 0.5674, 0.8126, 0.8517], ["O", 0.5227, 0.588, 0.8387], ["O", 0.595, 0.3431, 0.8662], ["O", 0.1712, 0.7351, 0.4931], ["O", 0.1191, 0.1655, 0.4036], ["O", 0.7944, 0.7058, 0.9211], ["O", 0.6067, 0.1022, 0.4859], ["O", 0.303, 0.9293, 0.4911], ["O", 0.2475, 0.1042, 0.6992], ["P", 0.8432, 0.8225, 0.5992], ["O", 0.678, 0.7752, 0.6813], ["O", 0.9961, 0.2343, 0.9496], ["O", 0.1937, 0.0324, 0.6333], ["O", 0.557, 0.7075, 0.5636], ["Ti", 0.3068, 0.9012, 0.9319], ["O", 0.9808, 0.4902, 0.426], ["O", 0.8117, 0.7066, 0.5046], ["O", 0.1152, 0.1452, 0.0009], ["O", 0.891, 0.3669, 0.9959], ["Ti", 0.3615, 0.0945, 0.7954], ["O", 0.4808, 0.2221, 0.4354], ["O", 0.2275, 0.7309, 0.6468], ["O", 0.9617, 0.9198, 0.589], ["P", 0.7069, 0.9161, 0.6678], ["O", 0.6235, 0.6169, 0.388], ["O", 0.244, 0.1934, 0.8219], ["O", 0.7032, 0.3343, 0.4411], ["O", 0.3224, 0.5522, 0.8943], ["O", 0.2432, 0.0114, 0.7646], ["P", 0.4072, 0.3489, 0.4452], ["O", 0.5956, 0.061, 0.57], ["O", 0.1227, 0.3669, 0.4697], ["O", 0.7481, 0.5309, 0.4629], ["O", 0.0539, 0.9103, 0.9599], ["P", 0.2622, 0.1391, 0.6556], ["P", 0.7528, 0.3923, 0.4786], ["O", 0.4815, 0.454, 0.4247], ["P", 0.4648, 0.6823, 0.7596], ["O", 0.8597, 0.0615, 0.5391], ["O", 0.3451, 0.753, 0.8463], ["O", 0.0029, 0.5597, 0.4923], ["P", 0.0618, 0.6382, 0.8182], ["O", 0.3963, 0.6329, 0.6074], ["O", 0.4239, 0.6206, 0.9544], ["Ti", 0.6886, 0.9976, 0.5356], ["O", 0.5866, 0.6506, 0.4953], ["O", 0.2254, 0.8328, 0.5542], ["O", 0.4239, 0.8479, 0.9668], ["O", 0.6315, 0.6993, 0.9702], ["O", 0.6193, 0.6445, 0.6261], ["O", 0.3673, 0.3836, 0.8379], ["O", 0.9782, 0.5618, 0.7964], ["O", 0.3669, 0.9059, 0.71], ["P", 0.489, 0.2843, 0.8498], ["P", 0.2663, 0.8208, 0.5126], ["O", 0.4924, 0.9962, 0.4313], ["O", 0.0923, 0.057, 0.5525], ["Ti", 0.3484, 0.5764, 0.8403], ["P", 0.4315, 0.8607, 0.8524], ["P", 0.5224, 0.7464, 0.5229], ["O", 0.7487, 0.8738, 0.5682], ["O", 0.3856, 0.7232, 0.5155], ["P", 0.9725, 0.986, 0.5496], ["O", 0.5992, 0.5606, 0.6943], ["P", 0.3546, 0.7443, 0.636], ["P", 0.5654, 0.1088, 0.4461], ["O", 0.549, 0.4764, 0.5781], ["O", 0.221, 0.5259, 0.959], ["O", 0.2206, 0.2619, 0.6465], ["O", 0.8184, 0.8753, 0.4009], ["O", 0.3526, 0.0569, 0.5734], ["O", 0.1676, 0.3258, 0.8788], ["O", 0.7476, 0.6756, 0.834], ["P", 0.9378, 0.6937, 0.9149], ["O", 0.41, 0.9215, 0.8909], ["O", 0.9874, 0.878, 0.521], ["O", 0.9622, 0.83, 0.8993], ["P", 0.7188, 0.6625, 0.4768], ["P", 0.5292, 0.5969, 0.5938], ["O", 0.6046, 0.5851, 0.9061], ["O", 0.1535, 0.9629, 0.8994], ["P", 0.2674, 0.2795, 0.8559], ["P", 0.6165, 0.6889, 0.8301], ["O", 0.2412, 0.7366, 0.9293], ["P", 0.5891, 0.6687, 0.6707], ["O", 0.9332, 0.045, 0.9142], ["O", 0.8816, 0.239, 0.4042], ["O", 0.6689, 0.1232, 0.4144], ["O", 0.1847, 0.571, 0.8289], ["O", 0.983, 0.5991, 0.8893], ["O", 0.778, 0.1961, 0.9406], ["O", 0.7873, 0.943, 0.4713], ["P", 0.9071, 0.1944, 0.9181], ["O", 0.4044, 0.1129, 0.6461], ["O", 0.7367, 0.9946, 0.6995], ["O", 0.3314, 0.854, 0.3974], ["O", 0.7038, 0.7339, 0.4403], ["O", 0.8477, 0.8692, 0.9878], ["O", 0.6082, 0.0915, 0.901], ["P", 0.8724, 0.9105, 0.4404], ["O", 0.3861, 0.8639, 0.6134], ["O", 0.5596, 0.2182, 0.9606]]}, "structure_after_r2scan": {"lattice_angstrom": [[10.88, 0.0, 0.0], [0.0, 10.88, 0.0], [0.0, 0.0, 35.157]], "sites_fractional": [["Si", 0.9692, 0.1366, 0.4014], ["Si", 0.22, 0.2544, 0.3858], ["Si", 0.0352, 0.5564, 0.3871], ["Si", 0.229, 0.7668, 0.3774], ["Si", 0.4388, 0.9591, 0.3877], ["Si", 0.7308, 0.2719, 0.404], ["Si", 0.5172, 0.5229, 0.3832], ["Si", 0.7176, 0.7496, 0.3928], ["Si", 0.1168, 0.3924, 0.3477], ["Si", 0.3581, 0.1249, 0.3516], ["Si", 0.0973, 0.899, 0.3414], ["Si", 0.3663, 0.6292, 0.3457], ["Si", 0.6294, 0.3693, 0.3503], ["Si", 0.9338, 0.062, 0.3422], ["Si", 0.6051, 0.8743, 0.3512], ["Si", 0.8691, 0.6423, 0.3535], ["Si", 0.0007, 0.2474, 0.3099], ["Si", 0.2491, 0.0022, 0.3077], ["Si", 0.9932, 0.7474, 0.3082], ["Si", 0.2494, 0.4991, 0.3079], ["Si", 0.4976, 0.2442, 0.3122], ["Si", 0.7469, 0.9941, 0.3125], ["Si", 0.4983, 0.749, 0.3084], ["Si", 0.7558, 0.5018, 0.3124], ["Si", 0.125, 0.125, 0.2708], ["Si", 0.375, 0.375, 0.2708], ["Si", 0.125, 0.625, 0.2708], ["Si", 0.375, 0.875, 0.2708], ["Si", 0.625, 0.125, 0.2708], ["Si", 0.875, 0.375, 0.2708], ["Si", 0.625, 0.625, 0.2708], ["Si", 0.875, 0.875, 0.2708], ["Si", 0.0, 0.0, 0.2321], ["Si", 0.25, 0.25, 0.2321], ["Si", 0.0, 0.5, 0.2321], ["Si", 0.25, 0.75, 0.2321], ["Si", 0.5, 0.0, 0.2321], ["Si", 0.75, 0.25, 0.2321], ["Si", 0.5, 0.5, 0.2321], ["Si", 0.75, 0.75, 0.2321], ["Si", 0.125, 0.375, 0.1934], ["Si", 0.375, 0.125, 0.1934], ["Si", 0.125, 0.875, 0.1934], ["Si", 0.375, 0.625, 0.1934], ["Si", 0.625, 0.375, 0.1934], ["Si", 0.875, 0.125, 0.1934], ["Si", 0.625, 0.875, 0.1934], ["Si", 0.875, 0.625, 0.1934], ["Si", 0.0, 0.25, 0.1547], ["Si", 0.25, 0.0, 0.1547], ["Si", 0.0, 0.75, 0.1547], ["Si", 0.25, 0.5, 0.1547], ["Si", 0.5, 0.25, 0.1547], ["Si", 0.75, 0.0, 0.1547], ["Si", 0.5, 0.75, 0.1547], ["Si", 0.75, 0.5, 0.1547], ["Si", 0.125, 0.125, 0.116], ["Si", 0.375, 0.375, 0.116], ["Si", 0.125, 0.625, 0.116], ["Si", 0.375, 0.875, 0.116], ["Si", 0.625, 0.125, 0.116], ["Si", 0.875, 0.375, 0.116], ["Si", 0.625, 0.625, 0.116], ["Si", 0.875, 0.875, 0.116], ["Si", 0.9984, 0.9987, 0.0766], ["Si", 0.2502, 0.252, 0.0779], ["Si", 0.0011, 0.5048, 0.0765], ["Si", 0.2506, 0.7495, 0.0758], ["Si", 0.4996, 0.9978, 0.0777], ["Si", 0.7484, 0.2492, 0.077], ["Si", 0.5036, 0.502, 0.0771], ["Si", 0.7495, 0.7461, 0.077], ["Si", 0.1226, 0.3738, 0.0391], ["Si", 0.3824, 0.1307, 0.0404], ["Si", 0.1276, 0.8781, 0.0369], ["Si", 0.3797, 0.6246, 0.038], ["Si", 0.632, 0.3818, 0.0382], ["Si", 0.8675, 0.1206, 0.0385], ["Si", 0.6062, 0.8559, 0.0411], ["Si", 0.8856, 0.6369, 0.037], ["Si", 0.9942, 0.2479, 0.9994], ["Si", 0.2232, 0.0468, 0.0039], ["Si", 0.9785, 0.8032, 0.9914], ["Si", 0.2755, 0.4692, 0.0026], ["Si", 0.4885, 0.2732, 0.0013], ["Si", 0.7452, 0.9694, 0.0067], ["Si", 0.4897, 0.7302, 0.9863], ["Si", 0.7924, 0.4761, 0.0019], ["O", 0.6934, 0.3767, 0.5167], ["O", 0.3924, 0.3685, 0.4855], ["O", 0.9846, 0.6938, 0.9568], ["O", 0.6601, 0.0203, 0.9713], ["Ti", 0.9937, 0.7479, 0.4979], ["P", 0.6425, 0.1261, 0.9415], ["P", 0.683, 0.6189, 0.9365], ["P", 0.014, 0.4602, 0.4695], ["O", 0.5114, 0.7094, 0.7773], ["O", 0.5599, 0.8851, 0.5161], ["O", 0.8958, 0.376, 0.4797], ["P", 0.3003, 0.6116, 0.9354], ["O", 0.9577, 0.8214, 0.4526], ["O", 0.0282, 0.7409, 0.827], ["O", 0.3228, 0.5753, 0.7834], ["O", 0.1399, 0.6624, 0.3987], ["Ti", 0.2263, 0.9971, 0.5906], ["P", 0.3614, 0.0766, 0.7199], ["O", 0.2912, 0.3348, 0.4186], ["O", 0.2771, 0.0319, 0.9609], ["O", 0.4868, 0.1983, 0.819], ["O", 0.4551, 0.1357, 0.7486], ["O", 0.3888, 0.7472, 0.6668], ["O", 0.3692, 0.204, 0.8802], ["O", 0.3784, 0.3679, 0.9885], ["Ti", 0.4909, 0.0603, 0.6021], ["O", 0.752, 0.5128, 0.9576], ["O", 0.8915, 0.2631, 0.8844], ["O", 0.6048, 0.9804, 0.6338], ["O", 0.3815, 0.9489, 0.8174], ["P", 0.0287, 0.9457, 0.918], ["O", 0.9424, 0.0443, 0.4373], ["O", 0.7849, 0.8472, 0.6385], ["O", 0.5427, 0.8039, 0.8412], ["O", 0.4975, 0.5779, 0.8351], ["O", 0.5738, 0.3355, 0.8745], ["O", 0.1623, 0.7503, 0.4957], ["O", 0.1123, 0.1733, 0.4066], ["O", 0.791, 0.7055, 0.9204], ["O", 0.6014, 0.1139, 0.4846], ["O", 0.2935, 0.9429, 0.4869], ["O", 0.3087, 0.1876, 0.6947], ["P", 0.8264, 0.8208, 0.5952], ["O", 0.6108, 0.7998, 0.68], ["O", 0.9922, 0.2295, 0.9513], ["O", 0.2232, 0.0919, 0.6348], ["O", 0.537, 0.7194, 0.5651], ["Ti", 0.3126, 0.9014, 0.9314], ["O", 0.9805, 0.5043, 0.4278], ["O", 0.8055, 0.7188, 0.5066], ["O", 0.115, 0.1464, 0.0029], ["O", 0.8901, 0.3672, 0.9972], ["Ti", 0.3593, 0.1001, 0.7928], ["O", 0.4785, 0.229, 0.4326], ["O", 0.1941, 0.8232, 0.6316], ["O", 0.9325, 0.935, 0.5951], ["P", 0.6865, 0.9196, 0.6636], ["O", 0.6218, 0.6237, 0.3912], ["O", 0.2375, 0.185, 0.8213], ["O", 0.7007, 0.341, 0.4445], ["O", 0.3183, 0.5504, 0.8977], ["O", 0.2605, 0.0504, 0.7511], ["P", 0.4047, 0.3534, 0.445], ["O", 0.6032, 0.0937, 0.5634], ["O", 0.1253, 0.3888, 0.4732], ["O", 0.7438, 0.5402, 0.4654], ["O", 0.0426, 0.9164, 0.9606], ["P", 0.3003, 0.2049, 0.6496], ["P", 0.7538, 0.4015, 0.4811], ["O", 0.4739, 0.462, 0.4246], ["P", 0.3888, 0.6625, 0.7572], ["O", 0.8598, 0.0736, 0.5408], ["O", 0.3197, 0.7438, 0.8445], ["O", 0.9952, 0.5758, 0.4941], ["P", 0.0246, 0.6074, 0.831], ["O", 0.3493, 0.6734, 0.6025], ["O", 0.423, 0.622, 0.9568], ["Ti", 0.6936, 0.0102, 0.531], ["O", 0.5826, 0.6604, 0.4981], ["O", 0.2315, 0.8592, 0.5534], ["O", 0.428, 0.8509, 0.9668], ["O", 0.6325, 0.6991, 0.9709], ["O", 0.559, 0.6471, 0.6301], ["O", 0.3512, 0.3729, 0.8429], ["O", 0.9433, 0.513, 0.8164], ["O", 0.403, 0.9746, 0.696], ["P", 0.4744, 0.275, 0.855], ["P", 0.261, 0.8407, 0.5116], ["O", 0.4946, 0.0017, 0.4303], ["O", 0.0847, 0.0637, 0.5629], ["Ti", 0.3227, 0.5628, 0.8424], ["P", 0.4078, 0.8512, 0.8474], ["P", 0.5134, 0.7595, 0.5232], ["O", 0.7317, 0.8873, 0.5669], ["O", 0.3782, 0.7385, 0.5134], ["P", 0.9657, 0.9958, 0.5561], ["O", 0.5232, 0.5952, 0.7011], ["P", 0.3253, 0.792, 0.629], ["P", 0.563, 0.1177, 0.4444], ["O", 0.4828, 0.4926, 0.5786], ["O", 0.2186, 0.5307, 0.9624], ["O", 0.2548, 0.3262, 0.6398], ["O", 0.8079, 0.8899, 0.4053], ["O", 0.3495, 0.0762, 0.5709], ["O", 0.1494, 0.301, 0.8804], ["O", 0.7112, 0.6662, 0.8151], ["P", 0.9337, 0.6989, 0.9154], ["O", 0.4046, 0.9097, 0.887], ["O", 0.9841, 0.8847, 0.5287], ["O", 0.9585, 0.8328, 0.8999], ["P", 0.7138, 0.6716, 0.4789], ["P", 0.4797, 0.6156, 0.5933], ["O", 0.5989, 0.5868, 0.9064], ["O", 0.1524, 0.9612, 0.9006], ["P", 0.2531, 0.2634, 0.8577], ["P", 0.5799, 0.6779, 0.8185], ["O", 0.241, 0.7399, 0.9321], ["P", 0.5235, 0.6917, 0.6724], ["O", 0.9325, 0.0494, 0.9122], ["O", 0.8789, 0.2572, 0.404], ["O", 0.6704, 0.1343, 0.4142], ["O", 0.1585, 0.5557, 0.8394], ["O", 0.9814, 0.6019, 0.8905], ["O", 0.7744, 0.1895, 0.9435], ["O", 0.7789, 0.9517, 0.4767], ["P", 0.9006, 0.1961, 0.9195], ["O", 0.4369, 0.1765, 0.6351], ["O", 0.7363, 0.9897, 0.6948], ["O", 0.3326, 0.8561, 0.3989], ["O", 0.698, 0.744, 0.4426], ["O", 0.8433, 0.8695, 0.9905], ["O", 0.6001, 0.0841, 0.9047], ["P", 0.8627, 0.9274, 0.4442], ["O", 0.3959, 0.8991, 0.6109], ["O", 0.5563, 0.2205, 0.9625]]}, "definitions": "The barrier for holes is the channel's valence edge less the insulator's, and that for electrons is the insulator's conduction edge less the channel's. By our own rule, the glass's valence edge passes over one filled level for every 20 anions, which in oxides usually puts it 0.2 to 0.7 eV under the highest, and with nitrogen can put it further. Its conduction edge passes over up to as many empty levels that are spread over fewer than ten atoms.", "notes_on_the_results": {"why_null": "Most of this design's stacks have no gap, so charge can cross their interfaces and pin the line-up. The mean barriers are left null, as are those of each stack with no gap."}, "run_times": ["r²SCAN and HSE06 on the channel's crystal in our DFT code (8 atoms): 26 s on 16 vCPUs (Intel Xeon).", "melt, quench and vibrations of the glass with PET-MAD, 6 runs (102 atoms): 965 to 1,821 s each on 4 vCPUs (AMD EPYC, Intel Xeon).", "r²SCAN relaxation of the glass in our DFT code, 6 runs (102 atoms): 288 to 1,166 s each on 16 vCPUs (AMD EPYC, Intel Xeon).", "levels of the glass in our DFT code, once with HSE06 and twice with dielectric-dependent PBE0, 6 runs (102 atoms): 188 to 646 s each on 16 vCPUs (AMD EPYC, Intel Xeon).", "melt and quench of the insulator on the channel with PET-MAD, 10 runs (223 atoms): 988 to 1,651 s each on 16 vCPUs (AMD EPYC).", "r²SCAN relaxation of the stack in our DFT code, 10 runs (223 atoms): 173 to 379 s each on 16 vCPUs (AMD EPYC, Intel Xeon)."]}